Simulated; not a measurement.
{"formula": "KGa(SeO4)2", "space_group": "C2/m", "property": "lattice thermal conductivity", "of": {"temperature_K": 300}, "method": {"name": "the phonons' Boltzmann equation by relaxation times, with three-phonon and isotope scattering, and wave-like tunnelling between branches, on forces from r²SCAN", "program": "The DFT code and phono3py 4.13, with our own scripts for the force constants", "known_error": "In our tests near 300 K, some in PBEsol, crystals that were too anharmonic for this method or had imaginary modes came out at 0.3 to 4 times the measured value."}, "notes": ["The crystal is taken as perfectly ordered, and any mixing of its elements on one kind of site, as in a solid solution, would usually lower the conductivity, and greatly if their masses differ widely.", "An element's sites are numbered in the order in which the structure lists them.", "Wavevectors q are in the reciprocal axes of the conventional cell.", "The remaining notes are on the crystal's structure and ground state.", "The gap in r²SCAN is typically 20 to 30% too narrow, by our tests."], "caution": "Some of these results are doubtful; see the notes after them.", "values": {"conductivity_W_per_m_K": null}, "structure": {"cell": {"a": 8.226, "b": 5.373, "c": 7.944, "beta": 95.74}, "sites": [["K", "2a", 0, 0, 0], ["Ga", "2c", 0, 0, 0.5], ["Se", "4i", 0.3753, 0, 0.698], ["O", "4i", 0.2363, 0, 0.5335], ["O", "4i", 0.3111, 0, 0.8831], ["O", "8j", 0.0066, 0.2515, 0.3181]], "relaxed_in": "r²SCAN", "starting_structure": "a calculated one, made by putting other elements into a structure from the Materials Project or the Crystallography Open Database and relaxing it with the learned potential PET-OMat"}, "ground_state": {"method": "r²SCAN", "program": "dft", "energy_above_hull_meV_per_atom": 0, "magnetic_order": "none"}, "notes_on_the_results": {"notes": ["The conductivity isn't settled, since the fitted force constants give imaginary phonons, among them one of 15i cm⁻¹ at q = (1, 0, 1/2) (in the Brillouin zone of C2/m), with 65% of its kinetic energy on O (51% on O3) and 30% on K, so the crystal may be unstable at 0 K in this method, though the error from the fit or the k-points can be as large in a soft mode.", "With the imaginary modes simply left out, phono3py gives 1.5 W/(m K) at 300 K, as a mean over directions, with principal values from 0.68 to 2.6. That is by relaxation times and tunnelling, and without four-phonon scattering. It may be far off, and counts as no value. In our test in DFT, five real crystals with modes of up to 110i cm⁻¹ came out at 0.3 to 1.9 times their measured conductivities.", "In its harmonic spectrum, by frozen waves, a mode at Γ or on the zone's boundary is too soft, beside the calculation's noise, to be sure of its frequency or that it's real."]}, "run_times": {"this_property": ["Drawing of randomly displaced supercells: 2 s on 4 vCPUs (Intel Xeon).", "r²SCAN single point, 82 runs: from 12 s (36 atoms, 6 k-points) to 64 s (48 atoms, 2×2×2 k-mesh) on 4 vCPUs (Intel Xeon), summing to 35 min.", "r²SCAN single point, 40 runs: from 5 s (36 atoms, 16 k-points) to 20 s (60 atoms, 2×2×2 k-mesh) on 16 vCPUs, summing to 7.2 min.", "r²SCAN DFPT permittivity and Born charges with their ground state (12 atoms, 63 k-points, further k-points of its own for the field's response): 22 s on 16 vCPUs (Intel Xeon).", "phono3py, harmonic phonons, after a fit of force constants to given forces (12 atoms, 630 q-points): 66 s on 16 vCPUs (AMD EPYC).", "phono3py, phonon Boltzmann transport by relaxation times with three-phonon scattering, after a fit of force constants to given forces (12 atoms, 630 q-points): 3.4 min on 16 vCPUs (AMD EPYC).", "Together these used 5.5 vCPU-hours."]}}